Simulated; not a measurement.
{"material": "NiSb₂ on GaN(000-1)", "family": "contacts to nitride semiconductors", "design": {"semiconductor": "GaN", "face": "(000-1)", "contact": "NiSb2"}, "name": "NiSb₂ on GaN(000-1)", "semiconductor": "GaN", "semiconductor_face": "(000-1)", "contact": "NiSb2", "contact_structure": "relaxed from COD 9012553", "contact_space_group": "Pnnm", "spin": "none, so any magnetic order is left out", "terminating_element": null, "segregated_element": null, "method": "Periodic cells of alternating semiconductor and contact, each with two interfaces and its own orientation of the contact, which takes the strain. The learned potential PET-MAD chose each cell's endings and arrangement. Our DFT code then relaxed all but the semiconductor's middle in r²SCAN (PAW, 480 eV). A barrier joins r²SCAN's Fermi level to the bulk's HSE06 band edges through the electrostatic potential in that middle, with spin–orbit coupling in the valence edge. It is the named face's, and the interface energy is the mean of that face's and the opposite one's. The interface energy is against the bulk semiconductor and the strained contact, whose strain energy is the learned potential's, at the chemical potentials given, which are in the middle of any range that is left free, and against the pure element for any added atoms. That with no reservoir has each cell at the potentials that favour it least, of those that the two crystals allow. A relaxation has settled once its forces are under 0.12 eV/Å and the next step promises under 0.03 eV, or once they are under 0.35 eV/Å and two steps have gained under 0.03 eV.", "check_against_measurements": {"summary": "This method failed its comparison with measurements on such contacts. Against published electron barriers of 13 contacts on GaN and AlN, it was 1.16 eV off (root mean square), though studies of n-type and p-type layers differ by more than that among themselves. Within one study, the difference between two contacts was 1.00 eV off, which is worse than the 0.42 eV of predicting none. AlGaN₂, BN, most compounds and interface energies are unchecked. That comparison came before the search was made to favour stoichiometric faces, and a rerun of most of its cases was still worse than predicting none. The calculated gaps of GaN and AlN are 3.15 and 5.61 eV, against a measured 3.43 (Liu et al., MRS Proceedings) and 6.02 (Physical Review B 82, 075208, 2010). So these values are this method's, and aren't known to be a real contact's.", "properties": {}}, "notes": ["on this polar face the barrier is rough, as the potential's slope in the semiconductor's middle is followed in a straight line to the face", "every interface is clean and at 0 K; the search lets the outer 3 to 4 Å of each crystal mix, which for a reactive metal can take up most or all of the contact, as that may be only 11 Å thick", "the search is short and can miss the lowest arrangement, and the barriers have no image lowering or band bending", "the k-mesh is shifted to leave out the zone's centre, so states at a band's very edge aren't sampled; a negative barrier means that the Fermi level lies in the band, and its size is rough", "VASP supplied the band edges' small steps from the k-mesh to the true extrema, and the spin–orbit shift", "in choosing the cells, any more or less N than a stoichiometric face has was priced at whichever end of the semiconductor's range of chemical potentials favours it least", "the search could add or remove outer atoms, so the element that meets the contact needn't be the one that usually ends this face"], "electron_barrier_eV": 1.2, "hole_barrier_eV": 1.95, "hse06_band_gap_eV": 3.15, "interface_energy_J_per_m2": 1.57, "interface_energy_with_no_reservoir_J_per_m2": 1.59, "values_are": "means over the cells", "cells_without_a_result": 0, "barrier_standard_error_eV": 0.19, "barrier_standard_error_is": "from the 0.27 eV by which such a contact's cells usually scatter", "chemical_potentials_against_the_elements_eV": {"Ga": -0.65, "N": -0.65, "Ni": -0.29, "Sb": -0.15}, "cells": [{"contact_face": "(001)", "contact_strains_percent": [6.3, 1.1], "area_angstrom2": 35.2, "formula": "Ga36N36Ni7Sb14", "electron_barrier_eV": 1.38, "hole_barrier_eV": 1.78, "interface_energy_J_per_m2": 1.42, "rough_electron_barrier_at_the_opposite_face_eV": 0.97, "k_mesh": [6, 4, 1], "largest_force_eV_per_angstrom": 0.085, "relaxation_settled": true, "thickest_mixed_layer_angstrom": 0.0, "contact_atoms": 21, "contact_atoms_over_3.6_angstrom_from_the_semiconductors": 15, "structure_from_the_learned_potential": {"lattice_angstrom": [[4.783, 2.761, 0.0], [-3.188, 5.523, 0.0], [0.016, -1.91, 36.596]], "species": ["Sb", "Sb", "Ni", "Ni", "Sb", "Sb", "Ga", "Ga", "Ga", "Ga", "N", "N", "N", "N", "Ga", "Ga", "Ga", "Ga", "N", "N", "N", "N", "Ga", "Ga", "Ga", "Ga", "N", "N", "N", "N", "Ga", "Ga", "Ga", "Ga", "N", "N", "N", "N", "Ga", "Ga", "Ga", "Ga", "N", "N", "N", "N", "Ga", "Ga", "Ga", "Ga", "N", "N", "N", "N", "Ga", "Ga", "Ga", "Ga", "N", "N", "N", "N", "Ga", "Ga", "Ga", "Ga", "N", "N", "N", "N", "Ga", "Ga", "Ga", "Ga", "N", "N", "N", "N", "Ni", "Sb", "Sb", "Ni", "Sb", "Sb", "Ni", "Sb", "Sb", "Sb", "Ni", "Sb", "Ni", "Sb", "Sb"], "cartesian_positions_angstrom": [[0.167, 0.259, -14.781], [-0.176, 5.344, -14.777], [-0.005, 2.803, -14.834], [0.79, 6.947, -13.094], [1.937, 2.831, -13.185], [-1.941, 2.779, -13.167], [1.548, 8.189, -10.826], [1.567, 2.777, -10.613], [-1.562, 2.75, -10.58], [0.034, 5.617, -10.817], [1.548, 0.888, -10.14], [3.218, 3.65, -10.031], [1.611, 6.422, -9.992], [-0.0, 3.763, -10.074], [3.207, 3.665, -8.071], [1.579, 0.898, -8.134], [1.589, 6.439, -8.056], [0.001, 3.709, -8.088], [-0.015, 5.534, -7.458], [1.588, 2.748, -7.496], [3.199, 5.516, -7.468], [4.792, 2.754, -7.448], [-1.59, 2.758, -5.502], [-0.006, 5.525, -5.498], [0.005, 0.0, -5.494], [1.592, 2.756, -5.518], [1.595, 6.439, -4.877], [-1.595, 6.446, -4.871], [3.185, 3.677, -4.88], [0.003, 3.68, -4.879], [1.594, 6.443, -2.917], [-1.594, 6.443, -2.917], [3.188, 3.682, -2.917], [0.0, 3.682, -2.917], [-1.594, 2.761, -2.277], [0.0, 5.522, -2.277], [0.0, 0.0, -2.277], [1.594, 2.761, -2.277], [-1.594, 2.761, -0.32], [0.0, 5.522, -0.32], [0.0, 0.0, -0.32], [1.594, 2.761, -0.32], [1.594, 6.443, 0.32], [-1.594, 6.443, 0.32], [3.188, 3.682, 0.32], [0.0, 3.682, 0.32], [1.594, 6.443, 2.277], [-1.594, 6.443, 2.277], [3.188, 3.682, 2.277], [0.0, 3.682, 2.277], [-1.594, 2.761, 2.917], [0.0, 5.522, 2.917], [0.0, 0.0, 2.917], [1.594, 2.761, 2.917], [-1.593, 2.76, 4.864], [0.0, 5.528, 4.871], [-0.002, 0.003, 4.868], [1.598, 2.767, 4.87], [1.601, 6.445, 5.508], [-1.601, 6.447, 5.503], [3.191, 3.686, 5.526], [-0.002, 3.682, 5.497], [-0.012, 3.681, 7.442], [1.577, 0.925, 7.452], [1.614, 6.442, 7.46], [3.2, 3.693, 7.488], [-0.006, 5.532, 8.032], [1.588, 2.77, 8.078], [1.596, 8.27, 8.131], [-1.58, 2.77, 8.148], [0.019, 5.525, 9.952], [1.526, 2.814, 10.008], [1.581, 8.188, 10.101], [-1.567, 2.838, 10.15], [1.569, 0.94, 10.604], [3.202, 3.674, 10.648], [1.55, 6.361, 10.76], [0.042, 3.774, 10.753], [0.796, 5.028, 12.481], [-1.268, 6.443, 12.667], [2.869, 3.639, 12.708], [0.013, 0.892, 14.276], [1.733, 6.546, 14.364], [-0.13, 3.517, 14.37], [0.809, 5.033, 16.248], [2.987, 3.615, 16.233], [-1.371, 6.448, 16.225], [-0.13, 3.479, 18.108], [0.012, 0.892, 18.082], [1.751, 6.587, 18.11], [0.81, 5.033, 19.998], [2.968, 3.614, 19.911], [-1.352, 6.45, 19.911]]}, "structure_relaxed_in_r2scan": {"lattice_angstrom": [[4.783, 2.761, 0.0], [-3.188, 5.523, 0.0], [0.024, -1.924, 36.589]], "species": ["Sb", "Sb", "Ni", "Ni", "Sb", "Sb", "Ga", "Ga", "Ga", "Ga", "N", "N", "N", "N", "Ga", "Ga", "Ga", "Ga", "N", "N", "N", "N", "Ga", "Ga", "Ga", "Ga", "N", "N", "N", "N", "Ga", "Ga", "Ga", "Ga", "N", "N", "N", "N", "Ga", "Ga", "Ga", "Ga", "N", "N", "N", "N", "Ga", "Ga", "Ga", "Ga", "N", "N", "N", "N", "Ga", "Ga", "Ga", "Ga", "N", "N", "N", "N", "Ga", "Ga", "Ga", "Ga", "N", "N", "N", "N", "Ga", "Ga", "Ga", "Ga", "N", "N", "N", "N", "Ni", "Sb", "Sb", "Ni", "Sb", "Sb", "Ni", "Sb", "Sb", "Sb", "Ni", "Sb", "Ni", "Sb", "Sb"], "cartesian_positions_angstrom": [[0.178, 0.268, -14.793], [-0.188, 5.36, -14.783], [-0.007, 2.814, -14.869], [0.794, 6.959, -13.11], [1.925, 2.861, -13.204], [-1.928, 2.767, -13.186], [1.54, 8.192, -10.826], [1.563, 2.782, -10.634], [-1.562, 2.754, -10.603], [0.038, 5.622, -10.814], [1.55, 0.892, -10.142], [3.211, 3.654, -10.032], [1.616, 6.425, -9.993], [-0.001, 3.764, -10.069], [3.207, 3.667, -8.084], [1.58, 0.899, -8.143], [1.593, 6.441, -8.064], [0.001, 3.712, -8.097], [-0.014, 5.536, -7.456], [1.588, 2.75, -7.492], [3.2, 5.518, -7.462], [4.793, 2.757, -7.447], [-1.591, 2.758, -5.505], [-0.008, 5.526, -5.501], [0.003, 0.0, -5.498], [1.59, 2.755, -5.521], [1.595, 6.44, -4.874], [-1.596, 6.446, -4.868], [3.184, 3.677, -4.877], [0.002, 3.681, -4.876], [1.594, 6.443, -2.917], [-1.594, 6.443, -2.917], [3.188, 3.682, -2.917], [0.0, 3.682, -2.917], [-1.594, 2.761, -2.277], [0.0, 5.522, -2.277], [0.0, 0.0, -2.277], [1.594, 2.761, -2.277], [-1.594, 2.761, -0.32], [0.0, 5.522, -0.32], [0.0, 0.0, -0.32], [1.594, 2.761, -0.32], [1.594, 6.443, 0.32], [-1.594, 6.443, 0.32], [3.188, 3.682, 0.32], [0.0, 3.682, 0.32], [1.594, 6.443, 2.277], [-1.594, 6.443, 2.277], [3.188, 3.682, 2.277], [0.0, 3.682, 2.277], [-1.594, 2.761, 2.917], [0.0, 5.522, 2.917], [0.0, 0.0, 2.917], [1.594, 2.761, 2.917], [-1.596, 2.758, 4.867], [-0.003, 5.525, 4.873], [-0.005, -0.0, 4.869], [1.594, 2.764, 4.872], [1.599, 6.444, 5.508], [-1.603, 6.446, 5.502], [3.19, 3.683, 5.522], [-0.004, 3.681, 5.497], [-0.013, 3.681, 7.444], [1.577, 0.924, 7.452], [1.61, 6.441, 7.462], [3.198, 3.69, 7.485], [-0.009, 5.532, 8.036], [1.587, 2.768, 8.078], [1.594, 8.271, 8.132], [-1.584, 2.767, 8.142], [0.015, 5.522, 9.964], [1.523, 2.81, 10.01], [1.58, 8.188, 10.105], [-1.571, 2.834, 10.148], [1.57, 0.937, 10.618], [3.195, 3.672, 10.657], [1.555, 6.364, 10.75], [0.035, 3.765, 10.74], [0.799, 5.036, 12.473], [-1.275, 6.451, 12.684], [2.877, 3.625, 12.722], [0.013, 0.888, 14.297], [1.731, 6.528, 14.369], [-0.12, 3.536, 14.372], [0.811, 5.031, 16.288], [3.021, 3.622, 16.23], [-1.401, 6.439, 16.222], [-0.134, 3.476, 18.126], [0.015, 0.891, 18.105], [1.76, 6.587, 18.127], [0.813, 5.031, 19.992], [2.97, 3.598, 19.915], [-1.345, 6.463, 19.913]]}}, {"contact_face": "(100)", "contact_strains_percent": [1.1, -4.9], "area_angstrom2": 70.4, "formula": "Ga72N72Ni17Sb36", "electron_barrier_eV": 1.03, "hole_barrier_eV": 2.13, "interface_energy_J_per_m2": 1.73, "rough_electron_barrier_at_the_opposite_face_eV": 0.75, "k_mesh": [4, 2, 1], "largest_force_eV_per_angstrom": 0.113, "relaxation_settled": true, "thickest_mixed_layer_angstrom": 0.0, "contact_atoms": 53, "contact_atoms_over_3.6_angstrom_from_the_semiconductors": 39, "structure_from_the_learned_potential": {"lattice_angstrom": [[6.377, 0.0, 0.0], [0.0, 11.045, 0.0], [-0.806, 1.958, 39.726]], "species": ["Sb", "Sb", "Sb", "Sb", "Sb", "Sb", "Ni", "Ni", "Ni", "Ni", "Sb", "Sb", "Sb", "Sb", "Sb", "Sb", "Ga", "Ga", "Ga", "Ga", "Ga", "Ga", "Ga", "Ga", "N", "N", "N", "N", "N", "N", "N", "N", "Ga", "Ga", "Ga", "Ga", "Ga", "Ga", "Ga", "Ga", "N", "N", "N", "N", "N", "N", "N", "N", "Ga", "Ga", "Ga", "Ga", "Ga", "Ga", "Ga", "Ga", "N", "N", "N", "N", "N", "N", "N", "N", "Ga", "Ga", "Ga", "Ga", "Ga", "Ga", "Ga", "Ga", "N", "N", "N", "N", "N", "N", "N", "N", "Ga", "Ga", "Ga", "Ga", "Ga", "Ga", "Ga", "Ga", "N", "N", "N", "N", "N", "N", "N", "N", "Ga", "Ga", "Ga", "Ga", "Ga", "Ga", "Ga", "Ga", "N", "N", "N", "N", "N", "N", "N", "N", "Ga", "Ga", "Ga", "Ga", "Ga", "Ga", "Ga", "Ga", "N", "N", "N", "N", "N", "N", "N", "N", "Ga", "Ga", "Ga", "Ga", "Ga", "Ga", "Ga", "Ga", "N", "N", "N", "N", "N", "N", "N", "N", "Ga", "Ga", "Ga", "Ga", "Ga", "Ga", "Ga", "Ga", "N", "N", "N", "N", "N", "N", "N", "N", "Ni", "Sb", "Sb", "Sb", "Sb", "Sb", "Sb", "Ni", "Ni", "Ni", "Sb", "Sb", "Sb", "Sb", "Sb", "Sb", "Ni", "Ni", "Ni", "Sb", "Sb", "Sb", "Sb", "Sb", "Sb", "Ni", "Ni", "Ni", "Sb", "Sb", "Sb", "Sb", "Sb", "Sb", "Ni", "Ni", "Ni"], "cartesian_positions_angstrom": [[6.165, 5.614, -16.301], [6.144, 1.888, -16.325], [6.101, 9.282, -16.313], [2.933, 0.102, -15.942], [2.932, 3.762, -15.92], [2.92, 7.449, -15.784], [5.258, 3.774, -14.951], [5.183, 0.05, -14.816], [5.273, 7.438, -14.783], [3.019, 0.301, -13.399], [1.097, 7.727, -13.447], [1.741, 2.593, -13.365], [4.187, 9.13, -13.214], [0.674, 10.644, -13.216], [4.696, 2.147, -13.212], [4.887, 5.476, -13.11], [3.165, 0.027, -10.851], [6.334, 5.52, -10.765], [3.257, 5.518, -10.761], [1.615, 2.786, -10.67], [1.572, 8.237, -10.657], [4.748, 8.339, -10.646], [0.029, 11.029, -10.635], [4.816, 2.715, -10.606], [1.608, 6.376, -10.136], [3.226, 3.692, -10.065], [0.01, 3.694, -10.06], [3.123, 9.231, -10.065], [4.782, 0.859, -10.043], [1.61, 0.945, -10.04], [6.377, 9.178, -10.027], [4.786, 6.498, -10.028], [1.599, 6.415, -8.117], [0.006, 3.685, -8.08], [1.606, 0.924, -8.082], [3.2, 3.685, -8.082], [3.165, 9.216, -8.088], [4.778, 0.892, -8.076], [4.781, 6.457, -8.072], [6.374, 9.194, -8.055], [4.79, 2.748, -7.48], [1.59, 8.255, -7.479], [6.376, 5.525, -7.476], [3.192, 5.521, -7.472], [1.602, 2.768, -7.469], [0.01, -0.005, -7.464], [4.763, 8.296, -7.462], [3.182, -0.004, -7.45], [0.002, 5.524, -5.504], [1.594, 8.274, -5.505], [0.004, 0.0, -5.498], [1.597, 2.764, -5.501], [3.189, 5.522, -5.502], [4.777, 8.288, -5.497], [3.187, -0.001, -5.492], [4.786, 2.758, -5.505], [4.783, 6.443, -4.881], [6.378, 9.201, -4.881], [4.784, 0.918, -4.877], [6.377, 3.682, -4.882], [1.595, 6.438, -4.877], [3.181, 9.201, -4.875], [1.594, 0.923, -4.876], [3.193, 3.68, -4.881], [4.783, 6.443, -2.917], [6.377, 9.204, -2.917], [4.783, 0.92, -2.917], [6.377, 3.682, -2.917], [1.594, 6.443, -2.917], [3.188, 9.204, -2.917], [1.594, 0.92, -2.917], [3.188, 3.682, -2.917], [0.0, 5.522, -2.277], [1.594, 8.284, -2.277], [0.0, 0.0, -2.277], [1.594, 2.761, -2.277], [3.188, 5.522, -2.277], [4.783, 8.284, -2.277], [3.188, 0.0, -2.277], [4.783, 2.761, -2.277], [0.0, 5.522, -0.32], [1.594, 8.284, -0.32], [0.0, 0.0, -0.32], [1.594, 2.761, -0.32], [3.188, 5.522, -0.32], [4.783, 8.284, -0.32], [3.188, 0.0, -0.32], [4.783, 2.761, -0.32], [4.783, 6.443, 0.32], [6.377, 9.204, 0.32], [4.783, 0.92, 0.32], [6.377, 3.682, 0.32], [1.594, 6.443, 0.32], [3.188, 9.204, 0.32], [1.594, 0.92, 0.32], [3.188, 3.682, 0.32], [4.783, 6.443, 2.277], [6.377, 9.204, 2.277], [4.783, 0.92, 2.277], [6.377, 3.682, 2.277], [1.594, 6.443, 2.277], [3.188, 9.204, 2.277], [1.594, 0.92, 2.277], [3.188, 3.682, 2.277], [0.0, 5.522, 2.917], [1.594, 8.284, 2.917], [0.0, 0.0, 2.917], [1.594, 2.761, 2.917], [3.188, 5.522, 2.917], [4.783, 8.284, 2.917], [3.188, 0.0, 2.917], [4.783, 2.761, 2.917], [-0.001, 5.525, 4.865], [1.593, 8.287, 4.867], [0.005, 0.001, 4.869], [1.593, 2.766, 4.865], [3.192, 5.525, 4.866], [4.785, 8.29, 4.867], [3.19, 0.003, 4.865], [4.781, 2.761, 4.864], [4.785, 6.447, 5.51], [6.378, 9.206, 5.512], [4.784, 0.921, 5.507], [6.371, 3.683, 5.513], [1.594, 6.44, 5.504], [3.186, 9.208, 5.506], [1.6, 0.928, 5.51], [3.188, 3.682, 5.51], [1.6, 6.442, 7.449], [4.793, 0.913, 7.453], [4.786, 6.465, 7.458], [6.36, 3.682, 7.459], [3.182, 9.202, 7.454], [3.184, 3.68, 7.455], [1.603, 0.938, 7.459], [0.003, 9.207, 7.469], [3.2, 5.522, 8.083], [0.019, 0.017, 8.083], [1.599, 8.268, 8.092], [4.77, 8.299, 8.1], [6.377, 5.523, 8.106], [4.77, 2.747, 8.114], [3.194, 0.003, 8.106], [1.579, 2.784, 8.112], [3.226, 5.502, 10.017], [0.068, 11.002, 10.032], [0.002, 5.529, 10.043], [1.543, 8.284, 10.05], [3.206, 11.035, 10.05], [4.721, 2.712, 10.062], [1.577, 2.824, 10.063], [4.809, 8.38, 10.068], [0.018, 9.22, 10.653], [4.796, 6.502, 10.638], [3.176, 3.697, 10.705], [1.625, 6.398, 10.688], [1.644, 0.987, 10.672], [6.291, 3.68, 10.72], [4.827, 0.852, 10.717], [3.135, 9.205, 10.719], [3.121, 3.709, 12.668], [4.852, 6.681, 12.773], [5.684, 3.804, 12.803], [1.941, 6.162, 12.821], [5.25, 0.333, 12.822], [2.532, 9.348, 12.861], [1.886, 1.306, 12.82], [4.287, 2.104, 14.271], [4.536, 9.257, 14.299], [1.263, 3.967, 14.288], [0.457, 9.321, 15.328], [3.407, 4.082, 15.582], [0.158, 2.036, 15.594], [0.129, 5.769, 15.694], [3.539, 0.127, 15.753], [3.52, 7.465, 15.83], [1.248, 0.14, 16.921], [1.242, 3.887, 17.009], [1.278, 7.599, 17.027], [5.313, 0.162, 18.035], [5.276, 3.89, 18.047], [5.305, 7.589, 18.093], [2.153, 9.423, 18.524], [2.158, 2.008, 18.431], [2.141, 5.725, 18.524], [4.427, 9.425, 19.654], [4.42, 2.001, 19.599], [4.429, 5.737, 19.643], [0.349, 9.426, 20.756], [0.351, 2.02, 20.678], [0.344, 5.725, 20.749], [3.512, 0.203, 21.194], [3.555, 3.853, 21.161], [3.541, 7.578, 21.21], [1.228, 0.191, 22.338], [1.244, 3.866, 22.247], [1.238, 7.595, 22.312]]}, "structure_relaxed_in_r2scan": {"lattice_angstrom": [[6.377, 0.0, 0.0], [0.0, 11.045, 0.0], [-0.837, 1.96, 39.886]], "species": ["Sb", "Sb", "Sb", "Sb", "Sb", "Sb", "Ni", "Ni", "Ni", "Ni", "Sb", "Sb", "Sb", "Sb", "Sb", "Sb", "Ga", "Ga", "Ga", "Ga", "Ga", "Ga", "Ga", "Ga", "N", "N", "N", "N", "N", "N", "N", "N", "Ga", "Ga", "Ga", "Ga", "Ga", "Ga", "Ga", "Ga", "N", "N", "N", "N", "N", "N", "N", "N", "Ga", "Ga", "Ga", "Ga", "Ga", "Ga", "Ga", "Ga", "N", "N", "N", "N", "N", "N", "N", "N", "Ga", "Ga", "Ga", "Ga", "Ga", "Ga", "Ga", "Ga", "N", "N", "N", "N", "N", "N", "N", "N", "Ga", "Ga", "Ga", "Ga", "Ga", "Ga", "Ga", "Ga", "N", "N", "N", "N", "N", "N", "N", "N", "Ga", "Ga", "Ga", "Ga", "Ga", "Ga", "Ga", "Ga", "N", "N", "N", "N", "N", "N", "N", "N", "Ga", "Ga", "Ga", "Ga", "Ga", "Ga", "Ga", "Ga", "N", "N", "N", "N", "N", "N", "N", "N", "Ga", "Ga", "Ga", "Ga", "Ga", "Ga", "Ga", "Ga", "N", "N", "N", "N", "N", "N", "N", "N", "Ga", "Ga", "Ga", "Ga", "Ga", "Ga", "Ga", "Ga", "N", "N", "N", "N", "N", "N", "N", "N", "Ni", "Sb", "Sb", "Sb", "Sb", "Sb", "Sb", "Ni", "Ni", "Ni", "Sb", "Sb", "Sb", "Sb", "Sb", "Sb", "Ni", "Ni", "Ni", "Sb", "Sb", "Sb", "Sb", "Sb", "Sb", "Ni", "Ni", "Ni", "Sb", "Sb", "Sb", "Sb", "Sb", "Sb", "Ni", "Ni", "Ni"], "cartesian_positions_angstrom": [[6.176, 5.646, -16.347], [6.097, 1.902, -16.391], [6.105, 9.283, -16.361], [2.905, 0.099, -15.964], [2.96, 3.775, -15.995], [2.96, 7.424, -15.868], [5.268, 3.804, -15.0], [5.157, 0.04, -14.875], [5.307, 7.464, -14.807], [3.005, 0.326, -13.407], [1.202, 7.81, -13.441], [1.741, 2.654, -13.351], [4.149, 9.105, -13.207], [0.625, 10.706, -13.231], [4.734, 2.168, -13.247], [4.924, 5.507, -13.133], [3.164, 0.029, -10.865], [6.338, 5.517, -10.776], [3.269, 5.516, -10.762], [1.608, 2.785, -10.681], [1.55, 8.238, -10.676], [4.742, 8.352, -10.664], [0.032, 11.033, -10.655], [4.814, 2.716, -10.638], [1.613, 6.374, -10.132], [3.224, 3.689, -10.063], [0.004, 3.693, -10.052], [3.107, 9.23, -10.066], [4.779, 0.865, -10.045], [1.613, 0.946, -10.036], [6.368, 9.187, -10.015], [4.792, 6.503, -10.033], [1.6, 6.414, -8.128], [0.003, 3.683, -8.09], [1.606, 0.924, -8.092], [3.2, 3.683, -8.095], [3.158, 9.216, -8.104], [4.777, 0.891, -8.092], [4.783, 6.461, -8.086], [6.371, 9.195, -8.065], [4.788, 2.747, -7.472], [1.588, 8.254, -7.474], [6.377, 5.525, -7.471], [3.194, 5.521, -7.469], [1.601, 2.768, -7.464], [0.009, -0.003, -7.457], [4.759, 8.299, -7.458], [3.182, -0.005, -7.446], [0.002, 5.525, -5.509], [1.593, 8.274, -5.51], [0.003, 0.001, -5.502], [1.597, 2.764, -5.506], [3.189, 5.523, -5.508], [4.774, 8.289, -5.502], [3.186, -0.001, -5.497], [4.784, 2.758, -5.509], [4.783, 6.445, -4.878], [6.377, 9.202, -4.877], [4.783, 0.919, -4.872], [6.376, 3.683, -4.878], [1.595, 6.439, -4.873], [3.18, 9.202, -4.871], [1.594, 0.925, -4.871], [3.192, 3.682, -4.876], [4.783, 6.443, -2.917], [6.377, 9.204, -2.917], [4.783, 0.92, -2.917], [6.377, 3.682, -2.917], [1.594, 6.443, -2.917], [3.188, 9.204, -2.917], [1.594, 0.92, -2.917], [3.188, 3.682, -2.917], [0.0, 5.522, -2.277], [1.594, 8.284, -2.277], [0.0, 0.0, -2.277], [1.594, 2.761, -2.277], [3.188, 5.522, -2.277], [4.783, 8.284, -2.277], [3.188, 0.0, -2.277], [4.783, 2.761, -2.277], [0.0, 5.522, -0.32], [1.594, 8.284, -0.32], [0.0, 0.0, -0.32], [1.594, 2.761, -0.32], [3.188, 5.522, -0.32], [4.783, 8.284, -0.32], [3.188, 0.0, -0.32], [4.783, 2.761, -0.32], [4.783, 6.443, 0.32], [6.377, 9.204, 0.32], [4.783, 0.92, 0.32], [6.377, 3.682, 0.32], [1.594, 6.443, 0.32], [3.188, 9.204, 0.32], [1.594, 0.92, 0.32], [3.188, 3.682, 0.32], [4.783, 6.443, 2.277], [6.377, 9.204, 2.277], [4.783, 0.92, 2.277], [6.377, 3.682, 2.277], [1.594, 6.443, 2.277], [3.188, 9.204, 2.277], [1.594, 0.92, 2.277], [3.188, 3.682, 2.277], [0.0, 5.522, 2.917], [1.594, 8.284, 2.917], [0.0, 0.0, 2.917], [1.594, 2.761, 2.917], [3.188, 5.522, 2.917], [4.783, 8.284, 2.917], [3.188, 0.0, 2.917], [4.783, 2.761, 2.917], [0.001, 5.523, 4.864], [1.594, 8.285, 4.868], [0.007, -0.002, 4.87], [1.594, 2.763, 4.865], [3.193, 5.523, 4.867], [4.786, 8.289, 4.869], [3.192, 0.0, 4.866], [4.782, 2.758, 4.865], [4.788, 6.446, 5.502], [6.38, 9.204, 5.512], [4.787, 0.918, 5.501], [6.374, 3.682, 5.503], [1.596, 6.439, 5.498], [3.188, 9.206, 5.501], [1.602, 0.926, 5.503], [3.19, 3.68, 5.503], [1.605, 6.436, 7.443], [4.8, 0.908, 7.449], [4.79, 6.459, 7.452], [6.366, 3.675, 7.45], [3.186, 9.195, 7.451], [3.189, 3.674, 7.451], [1.606, 0.931, 7.452], [0.006, 9.2, 7.474], [3.205, 5.517, 8.069], [0.026, 0.011, 8.079], [1.604, 8.261, 8.085], [4.773, 8.291, 8.095], [6.382, 5.517, 8.092], [4.779, 2.743, 8.097], [3.199, -0.003, 8.092], [1.584, 2.775, 8.097], [3.229, 5.495, 10.006], [0.072, 10.995, 10.037], [0.007, 5.518, 10.03], [1.549, 8.277, 10.051], [3.211, 11.034, 10.035], [4.739, 2.717, 10.049], [1.584, 2.815, 10.054], [4.81, 8.366, 10.07], [0.02, 9.21, 10.63], [4.802, 6.484, 10.641], [3.186, 3.687, 10.659], [1.632, 6.387, 10.675], [1.65, 0.978, 10.666], [6.308, 3.677, 10.71], [4.832, 0.861, 10.696], [3.143, 9.208, 10.707], [3.188, 3.648, 12.598], [4.882, 6.646, 12.765], [5.758, 3.8, 12.829], [1.872, 6.185, 12.814], [5.17, 0.427, 12.813], [2.572, 9.34, 12.848], [1.879, 1.275, 12.813], [4.277, 2.176, 14.364], [4.531, 9.336, 14.369], [1.384, 3.899, 14.331], [0.409, 9.354, 15.46], [3.462, 4.132, 15.715], [0.174, 2.068, 15.649], [0.169, 5.708, 15.724], [3.486, 0.154, 15.782], [3.472, 7.535, 15.839], [1.234, 0.165, 17.024], [1.196, 3.889, 17.13], [1.245, 7.586, 17.106], [5.27, 0.171, 18.066], [5.228, 3.874, 18.166], [5.259, 7.572, 18.11], [2.132, 9.42, 18.593], [2.129, 2.004, 18.54], [2.108, 5.739, 18.621], [4.415, 9.422, 19.692], [4.388, 1.973, 19.693], [4.397, 5.747, 19.721], [0.327, 9.422, 20.807], [0.313, 2.016, 20.772], [0.299, 5.726, 20.843], [3.508, 0.171, 21.3], [3.515, 3.852, 21.244], [3.533, 7.593, 21.295], [1.2, 0.178, 22.418], [1.195, 3.859, 22.349], [1.204, 7.606, 22.369]]}}], "run_times": ["structure search with the learned potential PET-MAD, 2 runs (93 to 197 atoms): 608 to 1,040 s each on 16 vCPUs (AMD EPYC).", "r²SCAN relaxation in our DFT code, 2 runs (93 to 197 atoms): 79 to 360 s each on 16 vCPUs (Intel Xeon).", "r²SCAN single point in our DFT code (93 atoms): 512 s on 16 vCPUs (Intel Xeon).", "r²SCAN single point in our DFT code (197 atoms): 321 s on 16 vCPUs (Intel Xeon)."]}